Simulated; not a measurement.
{"title": "Ligand exchange on a hydrogen-ended face, on Ge(100)-(2×1), with one H on each dimer atom: SiH₃(NiPr₂) binds at Ge–H and loses NiPr₂ as HNiPr₂", "sort": "ligand exchange on a hydrogen-ended face", "process": "Steps of this sort occur in a precursor's half-cycle of atomic layer deposition. These molecules and this surface are one of many combinations that were calculated for comparison, and need not be a working process.", "equation": "Ge–H* + SiH₃(NiPr₂) → Ge–SiH₃* + HNiPr₂", "notation": "A star marks what is bound to the surface. NiPr₂ is diisopropylamido.", "surface": "Ge(100)-(2×1), with one H on each dimer atom", "molecules": ["SiH₃(NiPr₂), (diisopropylamino)silane (DIPAS)", "HNiPr₂, diisopropylamine"], "series": [{"series": "on several surfaces: SiH₃(NiPr₂) binds at X–H and loses NiPr₂ as HNiPr₂", "what_changes": "the surface", "here": "Ge(100)-(2×1), with one H on each dimer atom"}], "method": {"slab": "The slab was cut from the bulk crystal, with 7 atomic layers and an H-capped back. The lowest 2 layers and their H are held. The cell has r²SCAN+rVV10's own lattice constants. For this record DFT relaxed all but the 32 held atoms of the slab's 80 (Ge₅₆H₂₄), in a periodic cell of 11.31 by 11.31 Å at 90° (1.28 nm²) that is 30 Å high.", "dft": "Plane-wave PAW DFT in our DFT code, with a cutoff of 510 eV (around which the plane waves fade out), a 2×2 mesh of k-points shifted from Γ by 0.5 and 0.5 of a step, Gaussian smearing of 0.01 eV and a dipole correction. Each gas is one molecule in a box, at the same cutoff. Structures were converged on r²SCAN+rVV10's own forces, to 0.03 eV/Å unless a doubt says otherwise, by our optimiser, in which a learned potential only chooses the next point. Each energy is then a single point with a search for lower electronic states, magnetic ones included. The values in HSE06-D3(BJ), rev-vdW-DF2, RPBE and ωB97M-V are such single points on r²SCAN+rVV10's structures, and not those methods' own minima or saddles. RPBE has no dispersion term, so can put a state that dispersion binds, as it does a large adsorbed molecule, far too high.", "search": "Paths were searched with the potential PET-MAD (PET-MAD-S 1.6, learned from r²SCAN without spin), with D3(BJ) added. From 1 choice of reacting atoms it relaxed 223 poses with the bonds half made, tried to climb from 32 of them to saddles, and drove the bonds from 20 other starts, and found 12 paths, repeats included. A second learned potential made 138 further searches for saddles and relaxed 200 poses of the adsorbed gas. 4 of the lowest paths were then tried in DFT. The record gives one that runs downhill from the gas if there is one, and otherwise the lowest, preferring those without side reactions. Each saddle has a negative curvature in DFT, and was followed down on both sides. A lower path, or another reaction altogether, may exist. Any barrier between the gas and the path's start wasn't searched for in DFT.", "zero_point_terms": "They are harmonic, from the vibrations of 15 atoms at and around the reacting bonds, with all the others held. Each is for r²SCAN+rVV10's own states, and needn't suit a method whose value is between others. None is given for a value whose free molecule isn't wholly among those atoms.", "warnings": "The optimiser's points go through the program's interface for dynamics, which can warn of a trajectory's energy whenever the search jumps to an unrelated structure. A real change of electronic state at a given structure shows against its single point, and is then listed as a doubt."}, "known_errors": ["This sort of step hasn't been checked against measurements. Where 17 of our saddles' energies from the gas were set against experiments, mostly for small molecules on silicon and metals, r²SCAN+rVV10 was off by 0.38 eV on average (70% of their mean size), and too low in 16. On the same structures the error was 0.30 eV (55%) in rev-vdW-DF2, 0.28 eV (51%) in RPBE.", "In 97 random steps of this kind, searched with one potential, a second search with twice the tries found a path more than 0.1 eV lower, or one with no barrier, in 16, where barriers averaged 0.9 eV. Three slower ones hadn't ended, and neither search can find a mechanism that wasn't among its routes.", "On our structures, mostly of non-metals, VASP's single points repeated 133 of r²SCAN+rVV10's barriers to 0.008 eV on average (1% of their mean size), and 159 reaction energies to 0.012 eV (1%). A finer k-mesh moved such values by under 0.01 eV on average (under 1%), and by 0.17 eV at most.", "Energies are electronic ones, extrapolated to no smearing, with no zero-point, thermal or entropy terms and no spin–orbit coupling. They hold for this slab and coverage, and the slab's size wasn't varied for this case."], "reacting_bonds": {"site_and_mechanism": "at a GeH bonded to three Ge, with that group's own hydrogen", "bonds_to_form": ["H74–N88", "Si81–Ge50"], "bonds_to_break": ["Ge50–H74"], "bonds_free_to_break_or_stay": ["Si81–N88"]}, "outcome": "Two saddles were found on the path.", "values": [{"quantity": "barrier", "definition": "The energy of saddle 2 less that of the path's start. It's the path's largest rise from a minimum to a later saddle. In HSE06-D3(BJ), RPBE and ωB97M-V, another of the path's saddles or minima gives a larger value, which is the one given.", "eV": {"r²SCAN+rVV10": 0.56, "HSE06-D3(BJ)": 0.52, "rev-vdW-DF2": 0.46, "RPBE": 0.74, "ωB97M-V": 0.73}, "agreement": "The slab's 4 methods with dispersion span 0.27 eV, or 48% of r²SCAN+rVV10's value.", "zero_point_term_to_add_eV": {"r²SCAN+rVV10": 0.12}}, {"quantity": "saddle's energy from the gas", "definition": "The energy of saddle 2 less that of the reactants apart. It's negative where the saddle lies below the gas's level. In HSE06-D3(BJ), RPBE and ωB97M-V, another of the path's saddles or minima gives a larger value, which is the one given.", "eV": {"r²SCAN+rVV10": 0.1, "HSE06-D3(BJ)": -0.08, "rev-vdW-DF2": 0.04, "RPBE": 1.07, "ωB97M-V": 0.17}, "agreement": "The slab's 4 methods with dispersion disagree on the sign, and span 0.25 eV. RPBE, without dispersion, has the same sign as r²SCAN+rVV10."}, {"quantity": "reverse barrier", "definition": "The energy of saddle 2 less that of the path's end. It's the largest such rise on the way back from the path's end. In HSE06-D3(BJ), RPBE and ωB97M-V, another of the path's saddles or minima gives a larger value, which is the one given.", "eV": {"r²SCAN+rVV10": 0.51, "HSE06-D3(BJ)": 0.55, "rev-vdW-DF2": 0.44, "RPBE": 0.75, "ωB97M-V": 0.6}, "agreement": "The slab's 4 methods with dispersion span 0.16 eV, or 31% of r²SCAN+rVV10's value.", "zero_point_term_to_add_eV": {"r²SCAN+rVV10": 0.02}}, {"quantity": "largest rise", "definition": "Each method's own largest rise from one state to a later one, between the reactants and the products, among the states that it calculated. In r²SCAN+rVV10 it's from the path's start to saddle 2.", "eV": {"r²SCAN+rVV10": 0.56, "HSE06-D3(BJ)": 0.52, "rev-vdW-DF2": 0.46, "RPBE": 1.07, "ωB97M-V": 0.73}, "agreement": "The slab's 4 methods with dispersion span 0.27 eV, or 48% of r²SCAN+rVV10's value.", "zero_point_term_to_add_eV": {"r²SCAN+rVV10": 0.12}}, {"quantity": "adsorption energy", "definition": "The energy of the path's start less that of the reactants apart. It's negative where the gas binds, before it reacts. Only places near the reacting sites were searched.", "eV": {"r²SCAN+rVV10": -0.46, "HSE06-D3(BJ)": -0.6, "rev-vdW-DF2": -0.42, "RPBE": 0.33, "ωB97M-V": -0.56}, "agreement": "The slab's 4 methods with dispersion agree on the sign, and span 0.18 eV, or 39% of r²SCAN+rVV10's value. RPBE, without dispersion, has the opposite sign to r²SCAN+rVV10."}, {"quantity": "reaction energy", "definition": "The energy of the products apart less that of the reactants apart. It's negative where the step releases energy. The surface after was relaxed from this path's end, and may not be in its lowest form.", "eV": {"r²SCAN+rVV10": -0.15, "HSE06-D3(BJ)": -0.31, "rev-vdW-DF2": -0.18, "RPBE": -0.25, "ωB97M-V": -0.09}, "agreement": "The slab's 4 methods with dispersion agree on the sign, and span 0.22 eV, or 147% of r²SCAN+rVV10's value. RPBE, without dispersion, has the same sign as r²SCAN+rVV10."}, {"quantity": "reaction energy before anything leaves", "definition": "The energy of the path's end less that of the reactants apart.", "eV": {"r²SCAN+rVV10": -0.4, "HSE06-D3(BJ)": -0.63, "rev-vdW-DF2": -0.4, "RPBE": 0.32, "ωB97M-V": -0.43}, "agreement": "The slab's 4 methods with dispersion agree on the sign, and span 0.23 eV, or 58% of r²SCAN+rVV10's value. RPBE, without dispersion, has the opposite sign to r²SCAN+rVV10."}, {"quantity": "desorption energy of what leaves", "definition": "The energy of the products apart less that of the path's end. It includes the surface's relaxation afterwards, and no barrier to it was searched for.", "eV": {"r²SCAN+rVV10": 0.25, "HSE06-D3(BJ)": 0.32, "rev-vdW-DF2": 0.22, "RPBE": -0.57, "ωB97M-V": 0.34}, "agreement": "The slab's 4 methods with dispersion agree on the sign, and span 0.12 eV, or 48% of r²SCAN+rVV10's value. RPBE, without dispersion, has the opposite sign to r²SCAN+rVV10."}], "notes": ["Where two minima follow each other on the path, the saddle between them wasn't located. They can differ in conformation or in bonding.", "A separate search over sites and conformers found no product of this equation alone that lies more than 0.05 eV below this path's.", "No rate is given, since the barrier or the vibrations that were calculated don't support one."], "states": {"about": "All of these are r²SCAN+rVV10's, unless a key names another method. An atom's number is its place in the cell, and a bonded neighbour is any atom within about 1.3 times the sum of the covalent radii, which at a saddle can be a mere contact. Energies count from the surface before the step, with any arriving gas far away. An imaginary wavenumber is from DFT's curvature along a direction that the optimiser's model gave, so its size is a lower limit. Stiff vibrations are the harmonic ones above 1300 cm⁻¹, of the atoms around the reacting bonds alone. Bader's charges are left out where their basins were doubtful, and on a slab with covalent bonds between like atoms, where their signs can mislead. Löwdin's are on another scale, and are too positive by the electrons that their orbitals miss, as their mean shows. A slab's gap and edges are those of the whole thin slab at its k-points, surface states and underside included, so they aren't the material's own. Those points omit Γ, so they can overstate even the slab's gap, and serve only to compare states. Where a molecule has no bound empty level, its LUMO is a state of its box. The dipole is the whole cell's, and is positive where its positive end is on top.", "in_order": [{"state": "the surface before the step", "is": "a minimum", "lengths_Å": {"Ge50–H74": 1.54}, "stiff_vibrations_per_cm": [2048, 2056], "bonded_neighbours_Å": {"Ge50": "H74 1.54, Ge42 2.45, Ge47 2.45, Ge53 2.50", "H74": "Ge50 1.54"}, "loewdin_charges_e": {"Ge50": 0.1, "H74": -0.02, "mean of all atoms": 0.03}, "gap_eV": {"r²SCAN+rVV10": 1.39, "HSE06-D3(BJ)": 1.79}, "band_edges_from_the_vacuum_eV": {"r²SCAN+rVV10": {"highest_filled": -4.93, "lowest_empty": -3.54}, "HSE06-D3(BJ)": {"highest_filled": -5.11, "lowest_empty": -3.32}}, "dipole_e_Å": -0.01}, {"state": "the arriving gas", "is": "a molecule of SiC₆H₁₇N", "lengths_Å": {"Si81–N88": 1.72}, "stiff_vibrations_per_cm": [1373, 1407, 2146, 2210, 2216, 3000, 3028], "bonded_neighbours_Å": {"Si81": "H83 1.48, H84 1.48, H82 1.49, N88 1.72", "N88": "C86 1.47, C89 1.47, Si81 1.72"}, "loewdin_charges_e": {"Si81": 0.83, "N88": -0.51, "mean of all atoms": 0.03}, "homo_lumo_gap_eV": {"r²SCAN+rVV10": 4.97, "HSE06-D3(BJ)": 5.33}}, {"state": "the path's start", "is": "a minimum", "energy_eV": -0.46, "lengths_Å": {"H74–N88": 2.58, "Si81–Ge50": 4.04, "Ge50–H74": 1.53, "Si81–N88": 1.72}, "bonded_neighbours_Å": {"Ge50": "H74 1.53, Ge42 2.44, Ge47 2.44, Ge53 2.49", "H74": "Ge50 1.53", "Si81": "H83 1.49, H84 1.49, H82 1.49, N88 1.72", "N88": "C86 1.47, C89 1.47, Si81 1.72"}, "loewdin_charges_e": {"Ge50": 0.09, "H74": -0.03, "Si81": 0.79, "N88": -0.5, "mean of all atoms": 0.03}, "gap_eV": {"r²SCAN+rVV10": 1.39, "HSE06-D3(BJ)": 1.79}, "dipole_e_Å": 0.21}, {"state": "saddle 1", "is": "a saddle", "energy_eV": 0.03, "lengths_Å": {"H74–N88": 1.34, "Si81–Ge50": 3.59, "Ge50–H74": 1.84, "Si81–N88": 1.8}, "angles_deg": {"Ge50–H74–N88": 170, "Si81–N88–H74": 92, "H74–Ge50–Si81": 33, "N88–Si81–Ge50": 62}, "imaginary_wavenumber_per_cm": 947, "bonded_neighbours_Å": {"Ge50": "H74 1.84, Ge47 2.47, Ge42 2.47, Ge53 2.51", "H74": "N88 1.34, Ge50 1.84", "Si81": "H84 1.48, H83 1.48, H82 1.48, N88 1.80", "N88": "H74 1.34, C86 1.50, C89 1.50, Si81 1.80"}, "loewdin_charges_e": {"Ge50": -0.17, "H74": 0.14, "Si81": 0.77, "N88": -0.39, "mean of all atoms": 0.03}, "gap_eV": {"r²SCAN+rVV10": 1.37, "HSE06-D3(BJ)": 1.77}, "dipole_e_Å": 0.9}, {"state": "intermediate 1", "is": "a minimum", "energy_eV": -0.09, "lengths_Å": {"H74–N88": 1.08, "Si81–Ge50": 3.67, "Ge50–H74": 2.22, "Si81–N88": 1.87}}, {"state": "intermediate 2", "is": "a minimum", "energy_eV": 0.02, "lengths_Å": {"H74–N88": 1.07, "Si81–Ge50": 3.67, "Ge50–H74": 2.27, "Si81–N88": 1.9}}, {"state": "saddle 2", "is": "a saddle", "energy_eV": 0.1, "lengths_Å": {"H74–N88": 1.03, "Si81–Ge50": 2.99, "Ge50–H74": 2.5, "Si81–N88": 1.91}, "angles_deg": {"Ge50–H74–N88": 124, "Si81–N88–H74": 101, "H74–Ge50–Si81": 49, "N88–Si81–Ge50": 78}, "imaginary_wavenumber_per_cm": 36, "bonded_neighbours_Å": {"Ge50": "Ge42 2.47, Ge47 2.48, Ge53 2.54", "H74": "N88 1.03", "Si81": "H83 1.48, H84 1.48, H82 1.50, N88 1.91", "N88": "H74 1.03, C89 1.51, C86 1.53, Si81 1.91"}, "loewdin_charges_e": {"Ge50": -0.28, "H74": 0.32, "Si81": 0.69, "N88": -0.32, "mean of all atoms": 0.03}, "gap_eV": {"r²SCAN+rVV10": 1.36, "HSE06-D3(BJ)": 1.75}, "dipole_e_Å": 1.24}, {"state": "the path's end", "is": "a minimum", "energy_eV": -0.4, "lengths_Å": {"H74–N88": 1.02, "Si81–Ge50": 2.37, "Ge50–H74": 3.38, "Si81–N88": 2.93}, "bonded_neighbours_Å": {"Ge50": "Si81 2.37, Ge42 2.46, Ge47 2.46, Ge53 2.51", "H74": "N88 1.02", "Si81": "H84 1.48, H82 1.48, H83 1.50, Ge50 2.37", "N88": "H74 1.02, C89 1.47, C86 1.47"}, "loewdin_charges_e": {"Ge50": -0.02, "H74": 0.28, "Si81": 0.45, "N88": -0.4, "mean of all atoms": 0.03}, "gap_eV": {"r²SCAN+rVV10": 1.38, "HSE06-D3(BJ)": 1.78}, "dipole_e_Å": 0.26}, {"state": "the surface after the step", "is": "a minimum", "lengths_Å": {"Si81–Ge50": 2.37}, "stiff_vibrations_per_cm": [2047, 2194, 2212, 2218], "bonded_neighbours_Å": {"Ge50": "Si81 2.37, Ge42 2.45, Ge47 2.45, Ge53 2.50", "Si81": "H82 1.48, H84 1.49, H83 1.49, Ge50 2.37"}, "loewdin_charges_e": {"Ge50": -0.03, "Si81": 0.44, "mean of all atoms": 0.03}, "gap_eV": {"r²SCAN+rVV10": 1.39, "HSE06-D3(BJ)": 1.79}, "band_edges_from_the_vacuum_eV": {"r²SCAN+rVV10": {"highest_filled": -4.92, "lowest_empty": -3.53}, "HSE06-D3(BJ)": {"highest_filled": -5.1, "lowest_empty": -3.31}}, "dipole_e_Å": 0.0}, {"state": "the leaving gas", "is": "a molecule of C₆H₁₅N", "lengths_Å": {"H74–N88": 1.02}, "stiff_vibrations_per_cm": [1307, 1337, 1346, 1494, 2901, 3010, 3470], "bonded_neighbours_Å": {"H74": "N88 1.02", "N88": "H74 1.02, C89 1.46, C86 1.46"}, "loewdin_charges_e": {"H74": 0.28, "N88": -0.43, "mean of all atoms": 0.03}, "homo_lumo_gap_eV": {"r²SCAN+rVV10": 5.02, "HSE06-D3(BJ)": 5.44}}]}, "structures": {"about": "Positions in Å of the reacting groups and the atoms that hold them, with the vacuum along +z. The slab is periodic in its plane, so two bonded atoms may be printed a cell apart. The minima and saddles are r²SCAN+rVV10's.", "the path's start": "Ge42 7.15 6.99 14.00; Ge47 9.98 9.81 14.00; Ge50 9.02 7.94 15.24; Ge53 10.78 6.18 15.25; H74 8.68 8.31 16.69; Si81 7.44 10.18 18.21; H82 6.74 11.24 19.00; H83 6.38 9.27 17.69; H84 8.12 10.86 17.08; C85 11.05 8.84 18.83; C86 9.97 9.84 19.22; C87 10.22 10.42 20.61; N88 8.62 9.28 19.07; C89 8.27 8.13 19.92; C90 7.07 8.43 20.82; C91 8.03 6.87 19.10; H92 11.06 7.98 19.50; H93 10.89 8.47 17.81; H94 12.04 9.31 18.88; H95 10.03 10.67 18.51; H96 10.19 9.64 21.38; H97 9.46 11.17 20.86; H98 11.20 10.89 20.66; H99 9.13 7.95 20.57; H100 6.17 8.61 20.23; H101 7.26 9.32 21.43; H102 6.86 7.59 21.48; H103 8.92 6.62 18.50; H104 7.80 6.02 19.74; H105 7.20 7.01 18.41", "saddle 1": "Ge42 7.21 7.03 14.04; Ge47 9.95 9.76 14.03; Ge50 8.99 7.99 15.46; Ge53 10.75 6.21 15.25; H74 8.68 8.43 17.22; Si81 7.11 9.99 17.78; H82 6.53 10.83 18.84; H83 6.12 9.05 17.21; H84 7.79 10.80 16.75; C85 10.92 8.78 18.69; C86 9.72 9.71 18.66; C87 9.65 10.60 19.89; N88 8.44 8.97 18.43; C89 8.14 7.89 19.43; C90 6.85 8.15 20.20; C91 8.12 6.52 18.75; H92 10.95 8.17 19.59; H93 10.94 8.13 17.82; H94 11.83 9.39 18.67; H95 9.82 10.35 17.78; H96 9.53 10.01 20.81; H97 8.82 11.31 19.84; H98 10.57 11.17 19.99; H99 8.96 7.90 20.15; H100 5.98 8.12 19.54; H101 6.87 9.11 20.71; H102 6.72 7.37 20.95; H103 9.06 6.31 18.25; H104 7.93 5.75 19.49; H105 7.32 6.47 18.00", "saddle 2": "Ge42 7.22 7.03 14.00; Ge47 9.93 9.75 14.02; Ge50 8.92 8.03 15.49; Ge53 10.71 6.25 15.27; H74 8.85 7.86 17.98; Si81 7.36 9.60 17.50; H82 6.68 10.27 18.66; H83 6.31 8.78 16.86; H84 8.01 10.68 16.73; C85 11.15 8.67 18.80; C86 9.88 9.50 18.67; C87 9.75 10.60 19.70; N88 8.61 8.65 18.60; C89 8.01 8.12 19.88; C90 6.81 7.25 19.51; C91 9.01 7.32 20.70; H92 11.33 8.32 19.81; H93 11.14 7.82 18.12; H94 11.99 9.31 18.51; H95 9.92 9.95 17.68; H96 9.75 10.22 20.72; H97 8.85 11.20 19.55; H98 10.61 11.27 19.59; H99 7.67 8.99 20.44; H100 7.12 6.42 18.86; H101 6.03 7.81 19.00; H102 6.38 6.83 20.42; H103 9.79 7.94 21.13; H104 8.48 6.84 21.53; H105 9.47 6.53 20.10", "the path's end": "Ge42 7.18 6.99 14.01; Ge47 9.97 9.79 14.00; Ge50 9.03 7.94 15.33; Ge53 10.80 6.17 15.24; H74 10.71 6.91 18.08; Si81 8.19 8.99 17.29; H82 7.47 8.17 18.29; H83 7.15 9.84 16.63; H84 9.15 9.95 17.88; C85 12.49 8.01 19.65; C86 11.08 8.48 19.32; C87 10.43 9.20 20.49; N88 10.19 7.44 18.77; C89 9.49 6.50 19.65; C90 8.77 5.50 18.76; C91 10.36 5.74 20.66; H92 12.53 7.38 20.53; H93 12.92 7.45 18.81; H94 13.14 8.87 19.83; H95 11.18 9.22 18.51; H96 10.36 8.56 21.37; H97 9.42 9.55 20.24; H98 11.03 10.07 20.77; H99 8.74 7.08 20.20; H100 9.49 4.87 18.23; H101 8.15 6.00 18.02; H102 8.13 4.84 19.35; H103 10.82 6.40 21.39; H104 9.75 5.02 21.20; H105 11.15 5.20 20.14"}, "run_times": ["search for the step's paths with the learned potential PET-MAD and D3(BJ) (105 atoms): 2,612 s on 16 vCPUs (AMD EPYC).", "first guesses at the step's saddles with the learned potential PET-MAD and D3(BJ) (105 atoms): 333 s on 16 vCPUs (AMD EPYC).", "searches for saddles and their ends with a learned potential, and not DFT, 3 runs (105 atoms): 7 to 171 s each on one shared H100.", "turning groups about their bonds, with no energies: 4 s on 4 vCPUs (AMD EPYC).", "relaxations with a learned potential, and not DFT, 2 runs (83 to 105 atoms): 22 to 26 s each on one shared H100.", "checks of the proposed structures with the learned potential PET-MAD and D3(BJ), 2 runs (105 atoms): 117 to 242 s each on 8 vCPUs (AMD EPYC).", "r²SCAN+rVV10 relaxation in our DFT code, with the learned potential PET-MAD choosing the steps, 9 runs (80 to 105 atoms): 52 to 248 s each on 16 vCPUs (AMD EPYC, Intel Xeon).", "r²SCAN+rVV10 single point in our DFT code, with a search for lower electronic states, 15 runs (80 to 105 atoms): 128 to 475 s each on 16 vCPUs (AMD EPYC, Intel Xeon, Intel Xeon 6975P-C).", "r²SCAN+rVV10 relaxation of a molecule in our DFT code, with the learned potential PET-MAD choosing the steps, 3 runs (22 to 25 atoms): 33 to 45 s each on 8 vCPUs (AMD EPYC, Intel Xeon).", "r²SCAN+rVV10 single point of a molecule in our DFT code, with a search for lower electronic states, 3 runs (22 to 25 atoms): 50 to 73 s each on 8 vCPUs (AMD EPYC, Intel Xeon).", "r²SCAN+rVV10 search for saddles and their ends in our DFT code, with the learned potential PET-MAD choosing the steps (105 atoms): 1,773 s on 16 vCPUs (AMD EPYC).", "search for the lowest product with the learned potential PET-MAD and D3(BJ) (105 atoms): 226 s on 16 vCPUs (AMD EPYC).", "rev-vdW-DF2 single point of a molecule in our DFT code, with a search for lower electronic states, 2 runs (22 to 25 atoms): 27 to 57 s each on 8 vCPUs (AMD EPYC, Intel Xeon).", "RPBE single point of a molecule in our DFT code, with a search for lower electronic states, 2 runs (22 to 25 atoms): 16 to 36 s each on 8 vCPUs (AMD EPYC, Intel Xeon).", "HSE06-D3(BJ) single point of a molecule in our DFT code, with a search for lower electronic states (25 atoms): 13 s on one H200.", "ωB97M-V single point of a molecule in our DFT code, with a search for lower electronic states (25 atoms): 14 s on one H200.", "HSE06-D3(BJ) single point of a molecule in our DFT code, with a search for lower electronic states (22 atoms): 95 s on 8 vCPUs (Intel Xeon).", "ωB97M-V single point of a molecule in our DFT code, with a search for lower electronic states (22 atoms): 112 s on 8 vCPUs (AMD EPYC 9755).", "rev-vdW-DF2 single point in our DFT code, with a search for lower electronic states (80 atoms): 116 s on 16 vCPUs (Intel Xeon).", "RPBE single point in our DFT code, with a search for lower electronic states (80 atoms): 105 s on 16 vCPUs (AMD EPYC).", "HSE06-D3(BJ) single point in our DFT code, with a search for lower electronic states (80 atoms): 20 s on one H200.", "ωB97M-V single point in our DFT code, with a search for lower electronic states (80 atoms): 57 s on one H100.", "rev-vdW-DF2 single points on 5 structures in our DFT code, with a search for lower electronic states (105 atoms): 1,457 s on 16 vCPUs (Intel Xeon).", "RPBE single points on 5 structures in our DFT code, with a search for lower electronic states (105 atoms): 472 s on 16 vCPUs (AMD EPYC).", "HSE06-D3(BJ) single points on 5 structures in our DFT code, with a search for lower electronic states (105 atoms): 121 s on one H100.", "ωB97M-V single points on 5 structures in our DFT code, with a search for lower electronic states (105 atoms): 322 s on one H100.", "r²SCAN+rVV10 force constants by finite differences in our DFT code, 6 runs (80 to 105 atoms): 702 to 1,913 s each on 16 vCPUs (AMD EPYC, Intel Xeon).", "r²SCAN+rVV10 force constants by finite differences in our DFT code, 2 runs (22 to 25 atoms): 208 to 372 s each on 8 vCPUs (AMD EPYC, AMD EPYC 9755)."]}